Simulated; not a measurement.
{"formula": "RbKPuO4", "space_group": "Cmcm", "property": "magnetic ordering temperature, exchange couplings and magnons", "method": {"name": "r²SCAN+U (U = 1 eV on Pu) fit to collinear orders' energies, with a classical Monte Carlo", "program": "The DFT code and UppASD 6.0.2", "known_error": "Our tests had too few crystals with such spins to give its error."}, "notes": ["These values belong to the calculated collinear order, which may well not be the real one, and another order would have others.", "The couplings are from the energies of collinear orders, with the relaxed crystal held. 16 runs were made, in cells of up to 28 atoms. The k-meshes have 18 to 36 points. The order's distortion, which is averaged out of the structure, is left out of these runs too. It lowers the calculated order, so the model can understate that order's stability and its ordering temperature.", "The Curie–Weiss temperature is much rougher than an ordering temperature, and can have the wrong sign where couplings compete.", "With the same couplings, quantum spins S would have mean-field and Curie–Weiss temperatures (S + 1)/S times as large as these classical ones.", "With a U the couplings and magnons may still be too strong. Classical spins order too low, which can hide that in the temperature.", "The remaining notes are on the crystal's structure and ground state.", "r²SCAN+U can choose the wrong magnetic order, or give one to a crystal that really has none."], "caution": "Some of these results are doubtful; see the notes after them.", "values": {"curie_temperature_K": null}, "structure": {"cell": {"a": 6.146, "b": 13.388, "c": 6.152}, "sites": [["Rb", "4c", 0, 0.0983, 0.25], ["K", "4c", 0, 0.3926, 0.25], ["Pu", "4c", 0, 0.7484, 0.25], ["O", "4c", 0, 0.6075, 0.25], ["O", "4c", 0, 0.8884, 0.25], ["O", "8d", 0.25, 0.25, 0]], "relaxed_in": "r²SCAN+U (U = 1 eV on Pu)", "starting_structure": "a calculated one from the Alexandria database"}, "ground_state": {"method": "r²SCAN+U", "program": "dft", "energy_above_hull_meV_per_atom": 0, "magnetic_order": "ferromagnetic", "kind_of_order_is_decided_in_this_method": false}, "notes_on_the_results": {"notes": ["Because of the f moments of Pu, none of the figures below is given as a value.", "They are fitted to E = −Σ J e·e over pairs of unit vectors, so a positive J favours parallel spins. There are 7 couplings, out to 8.7 Å, which take in those of longer bonds. Of the couplings, 3 are too small to tell from none, and taken as none. The fit misses the energies by 0.04 meV per spin, where those energies span 14 meV per spin. The spins are Pu 2.0 μB, by the orders' net moments. Spin–orbit coupling is left out, and the functional describes the f moments of Pu badly, so what follows may be far from the truth.", "The chief couplings in meV, each with the first atom's number of such neighbours: Pu–Pu +3.38 (4 at 4.35 Å), −0.16 (2 at 6.15 Å), −0.07 (2 at 6.15 Å), +0.11 (4 at 8.70 Å).", "All of one atom's couplings add up to: Pu +13.5 meV.", "In the model this order is stable against every small turn, so no spiral, canting or other order lies lower.", "In a classical Monte Carlo (UppASD) it orders at 23 K, against 52 K in mean field. In one direction its order has next to no stiffness, since its layers or chains are hardly coupled or since couplings cancel, and a lone layer or chain of such spins never quite orders. So the Monte Carlo's figure is only an estimate: the temperature at which the order spreads across the finite sample that was simulated, or across one of its layers. Whether and where the real crystal orders would depend on its anisotropy and on quantum fluctuations, which are left out. The Curie–Weiss temperature is +52 K for these classical spins.", "Magnons, by UppASD's linear spin-wave theory without anisotropy: their band is 27 meV wide, and some spins twist almost freely, at least in one direction, so no stiffness is given for the long waves.", "The remaining notes are on the crystal's structure and ground state.", "The ground state's moments on plutonium are the spins alone, without the orbital moments that spin–orbit coupling brings. The real moments on plutonium, and their order, may be quite different, or they may vanish.", "The magnetic order is undecided, since the lowest states are too close to rank with confidence.", "An order of the f orbitals shifts atoms by up to 0.04 Å, which is averaged out in the structure that is given."]}, "run_times": {"this_property": ["r²SCAN+U single point, 8 runs (spin-polarised): from 66 s (14 atoms, 36 k-points) to 4.1 min (28 atoms, 24 k-points) on 4 vCPUs (Intel Xeon), summing to 21 min.", "r²SCAN+U single point, 8 runs (28 atoms, spin-polarised): from 26 s to 4.1 min (both of those: 18 k-points) on 16 vCPUs, summing to 9.7 min.", "UppASD, classical Heisenberg Monte Carlo temperature scan with the model's ground state and spin waves (2 spins and 12 couplings per cell, supercells of some thousands of spins): 34 s on 16 vCPUs (AMD EPYC).", "Together these used 4.1 vCPU-hours."]}}